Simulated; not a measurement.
{"material": "amorphous C₉₂H₈ at 2.359 g/cm³", "nominal_atomic_percent": {"C": 92.0, "H": 8.0}, "how_its_cells_were_made": "Learned potentials (NEPs) cooled 6 melts of about 105 atoms (starting temperature 4000 K) at 140 to 560 K/ps, at the stated density. Of several coolings of each, the amorphous one of lowest energy was annealed by the learned potential PET-MAD. The amorphous ones were 4 from NEP89. VASP, in r²SCAN+rVV10 without spin, then relaxed each glass's atoms at 0 K. Springs hindered gas molecules from forming while it was hot. The density is an input. So fast a quench leaves far more dangling bonds than a real film has, and the composition may really crystallise or unmix.", "cells": 4, "density": {"method": "It's an input.", "g_per_cm3": 2.36}, "pressure": {"method": "The static pressure at that density, in r²SCAN+rVV10 by our DFT code.", "known_error": "It was within 1.5 GPa of VASP's in 19 films. It depends on the quench, and isn't a prediction of a deposited film's stress.", "gpa": 0.6}, "thermal_conductivity": {"method": "Calculated by the harmonic theory of Allen and Feldman, in r²SCAN+rVV10 without spin, by our plane-wave PAW DFT code. That relaxed each cell's atoms again at its volume, to 0.003 eV/Å, and found its force constants by perturbation theory, at 500 eV and the k-point (¼, ¼, ¼). They were interpolated to 4×4×4 wavevectors. The long-ranged forces of the Born charges are left out in every cell, where the filled and empty levels at that k-point, which may be a defect's, lie within 0.5 eV, and the levels there are smeared by 0.05 eV. A mode's diffusivity sums its couplings to the others by the heat flux, and we gave that sum's delta function a Gaussian's standard deviation of 2.6 to 2.8 meV, which is four spacings of the lower half of the modes. The modes have Bose–Einstein statistics, and the structure is frozen at every temperature. Anharmonicity, the long free paths of sound waves, any electrons' heat and a film's interfaces are left out.", "known_error": "It failed its check, and can read far too low. For 17 films of silicon nitride, silicon and carbon at room temperature, it gave a median 0.7 of the measured value, and 0.4 to 1.0 for eight in ten. It told them apart no better than one constant does. Hydrogenated silicon came out at a third of the measured value, and a bulk diamond-like carbon at under a tenth. Three carbon films read 0.8 to 1.5 at room temperature, and 0.4 to 0.9 at 100 K.", "numerical_tests": "In tests on ten networks' cells, more k-points moved the value at 300 K by 1% or less, and the Born charges' forces by up to 3%. Twice the atoms raised silicon's by 11%. VASP's force constants, with our own sum, agreed within about 1% in one cell.", "cautions": ["Some of these results are doubtful; see the notes after them."], "at_300_k_w_per_m_k": 1.78, "its_standard_error_over_the_cells": 0.1, "by_cell_at_300_k_w_per_m_k": {"1": 2.07, "2": 1.6, "3": 1.81, "4": 1.66}, "thermal_diffusivity_at_300_k_mm2_per_s": 0.973, "by_temperature_w_per_m_k": {"100 K": 0.438, "150 K": 0.805, "200 K": 1.17, "250 K": 1.5, "300 K": 1.78, "400 K": 2.22, "500 K": 2.51, "600 K": 2.7}, "notes_on_the_results": {"cautions": ["In every cell, halving or doubling the Gaussian changes the value at 100 K by 18 to 29%."]}}, "minimum_thermal_conductivity": {"method": "Cahill and Pohl's formula, for comparison, with the speeds of sound from Voigt's averages of VASP's r²SCAN+rVV10 elastic constants. For those a learned potential proposed how the ions follow a strain.", "known_error": "For 17 films, the value at 300 K was a median 0.75 of the measured one, and 0.55 to 1.5 for eight in ten. It told them apart no better than one constant does.", "longitudinal_and_transverse_speeds_km_per_s": [12.6, 7.38], "at_300_k_w_per_m_k": 1.9, "at_high_temperature_w_per_m_k": 3.9}, "thermodynamics": {"method": "Our harmonic sums over the same r²SCAN+rVV10 modes of our DFT code, at constant volume.", "known_error": "They weren't checked against measurements. They leave out anharmonicity, expansion, the glass transition and the configurational entropy.", "heat_capacity_j_per_g_k": {"100 K": 0.119, "150 K": 0.264, "200 K": 0.432, "250 K": 0.608, "300 K": 0.778, "400 K": 1.08, "500 K": 1.32, "600 K": 1.5}, "vibrational_entropy_at_300_k_j_per_k_and_mole_of_atoms": 5.15, "zero_point_energy_mev_per_atom": 175.0}, "vibrations": {"method": "Our sums over the same harmonic r²SCAN+rVV10 modes and Allen–Feldman diffusivities of our DFT code, with the cells pooled. A participation ratio is 1 where all atoms share a mode's energy equally.", "known_error": "They weren't checked against measurements. In four cells of various glasses, VASP's wavenumbers agreed within about 5 cm⁻¹ (root mean square). So small a cell describes the lowest band poorly, and overstates a localised mode's participation ratio.", "columns": ["per cent of the modes", "their mean diffusivity in mm²/s", "per cent of the conductivity at 300 K", "their mean participation ratio at Γ"], "by_wavenumber_per_cm": {"0 to 200": [2.7, 2.149, 16.6, 0.45], "200 to 400": [10.5, 1.192, 31.1, 0.45], "400 to 600": [14.4, 0.936, 25.3, 0.48], "600 to 800": [17.6, 0.772, 17.2, 0.49], "800 to 1000": [13.3, 0.66, 6.9, 0.38], "1000 to 1200": [12.4, 0.413, 2.3, 0.33], "1200 to 1400": [14.6, 0.173, 0.6, 0.28], "1400 to 1600": [9.8, 0.07, 0.1, 0.13], "1600 to 1800": [1.9, 0.013, 0.0, 0.04], "2000 to 2200": [0.1, 0.0, 0.0, 0.02], "2800 to 3000": [0.2, 0.0, 0.0, 0.01], "3000 to 3200": [1.0, 0.001, 0.0, 0.01], "3200 to 3400": [1.4, 0.001, 0.0, 0.01]}}, "notes_on_the_results": {"remarks": ["2 of the 6 melts ended with crystallites or stacked layers, and are left out."]}, "run_times": ["r²SCAN+rVV10 relaxation, perturbation theory and Allen–Feldman sums in our DFT code, 4 runs (103 to 110 atoms): 281 to 414 s each on 16 vCPUs (AMD EPYC)."]}